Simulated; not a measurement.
{"formula": "MoO2Br2", "space_group": "Cc", "property": "dielectric response", "method": {"name": "r²SCAN perturbation theory for the field, and r²SCAN+rVV10 finite displacements for the vibrations, at 0 K", "program": "dft", "known_error": "In our tests against measurements, in r²SCAN, electronic permittivities over 5, in transition metals' compounds, were typically 16% too high (12 crystals), and static ones under 20 in those compounds were 13% off (10, mostly measured at room temperature)."}, "notes": ["The indices and the reflectance, at normal incidence, hold well below the gap and above the vibrations, and the polarisability is by Clausius and Mossotti's relation. A single permittivity is a mean over directions, and the single index and the reflectance follow from the mean electronic permittivity. The principal indices are listed lowest first, and the birefringence is their spread.", "Tensors have x along a and y in the plane of a and b, and a Born tensor is that of the atom at its site's listed position, with a row for each direction of the field. An element's sites are numbered in the structure's order.", "The listed frequencies are harmonic, at Γ and transverse, with each degenerate set given once. Stability away from Γ wasn't calculated.", "The static permittivity is for a cell that keeps its shape, so it leaves out any part from a piezoelectric strain.", "The remaining notes are on the crystal's structure and ground state.", "The gap in r²SCAN+rVV10 is typically 20 to 30% too narrow, by our tests."], "values": {"static_permittivity": 7.44, "electronic_permittivity": 5.32, "ionic_permittivity": 2.12, "refractive_index": 2.31, "principal_refractive_indices": [2.173, 2.306, 2.436], "birefringence": 0.264, "reflectance_below_the_gap": 0.156, "electronic_polarisability_Å3_per_formula_unit": 15.8, "static_permittivity_tensor": [[7.41, 0, -0.3], [0, 6.47, 0], [-0.3, 0, 8.45]], "electronic_permittivity_tensor": [[5.9, 0, 0.14], [0, 4.72, 0], [0.14, 0, 5.35]], "born_charges_e": [{"site": "Mo", "mean": 5.77, "tensor": [[4.74, -0.17, -0.52], [-0.07, 5.91, 0.23], [-0.52, 0.68, 6.65]]}, {"site": "O1", "mean": -2.24, "tensor": [[-0.91, 0.19, 1.14], [0.06, -0.72, -0.24], [1.14, -0.75, -5.1]]}, {"site": "O2", "mean": -2.01, "tensor": [[-0.64, -0.14, 0.03], [-0.05, -4.66, 0.17], [0.03, 0.56, -0.73]]}, {"site": "Br1", "mean": -0.75, "tensor": [[-1.52, -0.2, -0.49], [-0.15, -0.26, -0.07], [-0.43, -0.08, -0.48]]}, {"site": "Br2", "mean": -0.75, "tensor": [[-1.67, -0.21, -0.15], [-0.14, -0.26, 0], [-0.21, -0.02, -0.33]]}], "infrared_active_frequencies_cm-1": [50, 60, 73, 77, 80, 84, 85, 101, 102, 150, 193, 226, 250, 266, 270, 285, 300, 311, 319, 337, 361, 382, 398, 718, 809, 831, 944], "permittivity_that_each_adds": [0.01, 0.0, 0.0, 0.0, 0.0, 0.0, 0.0, 0.05, 0.13, 0.01, 0.0, 0.0, 0.01, 0.21, 0.0, 0.29, 0.11, 0.01, 0.0, 0.09, 0.0, 0.05, 0.16, 0.54, 0.37, 0.07, 0.0], "other_optical_frequencies_cm-1": [], "highest_polar_longitudinal_frequency_cm-1": 944}, "structure": {"cell": {"a": 15.43, "b": 3.91, "c": 7.65, "beta": 104.21}, "sites": [["Mo", "4a", 0, 0.0686, 0], ["O", "4a", 0, 0.0111, 0.7742], ["O", "4a", 0, 0.4927, 0.5197], ["Br", "4a", 0.1611, 0.0198, 0.6227], ["Br", "4a", 0.3389, 0.4805, 0.9632]], "relaxed_in": "r²SCAN+rVV10", "starting_structure": "a calculated one from the Materials Project"}, "ground_state": {"method": "r²SCAN+rVV10", "program": "dft", "energy_above_hull_meV_per_atom": 0, "magnetic_order": "none"}, "notes_on_the_results": {"notes": ["Light that passes straight through the layers has indices of 2.173 and 2.306, which differ by 0.133.", "For a field straight across the layers the static permittivity is 7.33. Of the 2.12 that the ions add to the mean permittivity, 0.54 comes from the vibration at 718 cm⁻¹ (kinetic energy 89% O and 11% Mo), 0.37 from that at 809 cm⁻¹ (88% O and 11% Mo) and 0.29 from that at 285 cm⁻¹ (44% Br, 41% Mo and 14% O). The lowest vibration that adds 0.1 or more is at 102 cm⁻¹ (48% Br, 36% Mo and 16% O), and adds 0.13. The polar vibrations' mean frequency, weighted by what each adds and taken over inverse squares, is 285 cm⁻¹. That leaves out those under 102 cm⁻¹, which together add only 0.07.", "The lowest optical vibration's kinetic energy is 86% Br and 12% Mo, and the highest one's 91% O."]}, "run_times": {"this_property": ["r²SCAN+rVV10 finite-difference Γ-point phonons with their ground state (10 atoms, 80 k-points): 64 s on 16 vCPUs (AMD EPYC).", "r²SCAN DFPT permittivity and Born charges with their ground state (10 atoms, 80 k-points, further k-points of its own for the field's response): 23 s on 16 vCPUs (AMD EPYC).", "Together these used 23 vCPU-minutes."]}}